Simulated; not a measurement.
{"formula": "NbRuSb", "space_group": "F-43m", "property": "point defect", "of": {"defect": "C on Sb's site"}, "method": {"name": "HSE06 supercell at one k-point, with the atoms held where r²SCAN left them after a search in PBEsol, and corrected for its size", "program": "VASP 6.6.1, with our DFT code for the band gap and the permittivities, our DFT code for the step to the valence-band top, and pydefect 0.10.1 for the correction", "known_error": "Only two deep acceptors' levels were checked, which were 0.06 and 0.13 eV deeper than measured. Any check of this hybrid's levels against measurement, here or in the notes, used r²SCAN's step from the supercell's highest filled level to the valence-band top. None was repeated with the hybrid's own step, which is used here. That step is calculated in our DFT code, and is taken to be the same in VASP."}, "notes": ["Charges from +1 to −1 were calculated, in a supercell of 48 atoms whose images lie 10.7 Å apart. There, at one mean-value k-point, away from Γ, VASP relaxed eight defect structures with PBEsol, and then, with r²SCAN, the best at each charge that the defect held. A relaxation stops, often at its first step in the second functional, once it is predicted to gain under 4 meV more in the first or 8 meV in the second, and that gain is counted. One that runs out of steps may have up to 50 meV left. The size correction (after Kumagai and Oba) uses a static permittivity of 35.", "Only the nearest neighbours are listed, so longer bonds may be left out."], "caution": "Some of these results are doubtful; see the notes after them.", "values": {"host_band_gap_eV": 1.02, "stable_charges": [1, 0, -1], "transition_levels": [{"charges": "+1/0", "above_valence_band_eV": 0.31, "below_conduction_band_eV": 0.71}, {"charges": "0/-1", "above_valence_band_eV": 0.41, "below_conduction_band_eV": 0.61}]}, "structure": {"cell": {"a": 6.162}, "sites": [["Nb", "4a", 0, 0, 0], ["Ru", "4c", 0.25, 0.25, 0.25], ["Sb", "4b", 0.5, 0.5, 0.5]], "relaxed_in": "r²SCAN", "starting_structure": "a calculated one from the Materials Project"}, "ground_state": {"method": "r²SCAN", "program": "our DFT code", "energy_above_hull_meV_per_atom": 0, "magnetic_order": "none"}, "notes_on_the_results": {"notes": ["VASP then ran HSE06 on three of the defect's structures and on the perfect cell, with the atoms held. Those are the states that were stable in r²SCAN or might become so, and the hybrid hasn't tested any other charge. The valence-band top is the perfect cell's highest level, moved by HSE06's own step from its k-point to the true top, and the gap of 1.0 eV is HSE06's by our DFT code. These values leave out spin–orbit coupling, which narrows the ground state's gap by 0.02 eV. The step from the perfect cell's highest filled level to the valence-band top is 0.42 eV, by two HSE06 runs in our DFT code on r²SCAN's structures: the perfect supercell at its one k-point, and the crystal's own cell on a k-mesh. Having only one k-point shifts that level, usually downwards through the exact exchange, and counting the step from it cancels that error.", "As the Fermi level rises through the gap, the defect's charge goes from +1 to 0, then −1. (+1/0) lies 0.31 eV above the valence-band top and 0.71 eV below the conduction-band bottom. (0/−1) lies 0.41 eV above the valence-band top and 0.61 eV below the conduction-band bottom.", "Counting from the valence-band top, the study from r²SCAN's energies, in the same gap, has (+1/0) at 0.41 eV; (0/−1) at 0.47 eV.", "At a charge of −1, it has 4 Ru at 2.51 to 2.56 Å and 6 Nb at 2.95 to 2.98 Å, where Sb had 4 Ru at 2.67 Å and 6 Nb at 3.08 Å. At a charge of 0, with one unpaired electron and 75% of the atoms' spin on four Nb and one Ru, it has 3 Ru at 2.29 to 2.34 Å and 3 Nb at 2.62 to 2.66 Å, where Sb had 4 Ru at 2.67 Å and 6 Nb at 3.08 Å (of which 3 Nb are now 3.50 to 3.54 Å away and 1 Ru is now 3.45 Å away), and lies 0.7 Å off the site. At a charge of +1, it has 3 Ru at 2.26 to 2.31 Å and 3 Nb at 2.59 to 2.67 Å, where Sb had 4 Ru at 2.67 Å and 6 Nb at 3.08 Å (of which 3 Nb are now 3.54 to 3.66 Å away and 1 Ru is now 3.45 Å away), and lies 0.8 Å off the site.", "The charge 0 is stable by only 0.05 eV, which is within this method's error, so it may not be stable at all.", "The remaining notes are on the crystal's structure and ground state.", "Without spin–orbit coupling, a narrow gap in r²SCAN of a compound of Sb, Te, Hg or Tl can be too wide as well as too narrow."]}, "run_times": {"this_property": ["Our DFT code, r²SCAN single point (3 atoms, 6×6×6 k-mesh): 6 s on 4 vCPUs (AMD EPYC).", "Our DFT code, HSE06 single point with band energies (3 atoms, 6×6×6 k-mesh, bands at 3 k-points): 20 s on 16 vCPUs (AMD EPYC).", "Our DFT code, r²SCAN single point with band energies (3 atoms, 7×7×7 k-mesh, bands at 4 k-points): 5 s on 4 vCPUs (AMD EPYC).", "Our DFT code, r²SCAN DFPT Γ-point phonons, permittivity and Born charges with their ground state (3 atoms, 6×6×6 k-mesh, further k-points of its own for the field's response): 14 s on 4 vCPUs (AMD EPYC).", "pydefect, finite-size charge corrections, 9 runs: 2 to 4 s each on 4 vCPUs, summing to 21 s.", "Our DFT code, HSE06 single point of the perfect supercell for the step to the valence-band top (48 atoms, 1 k-point): 43 s on 16 vCPUs (Intel Xeon).", "Our DFT code, HSE06 single point with band edges for the step to the valence-band top (3 atoms, 392 k-points): 23 s on 16 vCPUs (Intel Xeon).", "Its runs, timed or not, include those on the perfect crystal, and the semilocal search for the defect's structures."]}}